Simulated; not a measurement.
{"series": "added Cl (1/2 for each (1×1) cell), on bare fcc (100) faces of the class: metal", "what_changes": "the material, and with it the slab's cell and thickness", "about": "These values are gathered from the members' own records, and the series may have further members that aren't given here. A pair of members is compared in the methods that have both. The methods disagree on it if two put it in opposite orders, each by more than any stated margin, and it's otherwise too close to tell if one is within that margin. Signs are counted likewise. A percentage is null where the mean size is within the margin. Agreement between methods doesn't show that they're right.", "quantities": [{"quantity": "the mean energy of 1/2 Cl₂(g) → Cl(surface), in eV", "methods_and_checks": ["r²SCAN+rVV10, on the lowest structures that a search on learned potentials and DFT's relaxations found. A mean or a change counts from the starting surface. RPBE and rev-vdW-DF2 are single points on the r²SCAN+rVV10 structures and lattice, and of those only rev-vdW-DF2 has dispersion. The cell keeps the untreated lattice, so a modified layer can be strained. Energies have no zero-point, thermal or spin–orbit terms, and none is a barrier. Against measurements, r²SCAN+rVV10 overbound atoms on metals by a mean 12% of their bonds (28% for halogens), where RPBE erred by 5%, and its shifts of levels were off by 38%. Both missed our marks."], "members": [{"member": "bare Ag(100), at 6.0 per nm²", "note": "The added atoms lie on the surface, and break none of its back bonds.", "r²SCAN+rVV10": -2.12, "RPBE": -1.33, "rev-vdW-DF2": -1.77}, {"member": "bare Al(100), at 6.3 per nm²", "note": "Back bonds broken in the cell: 21. Added atoms that lie beneath a neighbour: 2. Atoms other than H, N, O, S and halogens that lie over 1.2 Å from the starting places that they best match: 3 Al (up to 6.2 Å; 3 lifted by over 1.5 Å, and at most 3.3). New bonds among the surface's own atoms: 4 Al–Al.", "r²SCAN+rVV10": -2.39, "RPBE": -1.98, "rev-vdW-DF2": -2.24}, {"member": "bare Au(100), at 5.9 per nm²", "note": "The added atoms lie on the surface, and break none of its back bonds.", "r²SCAN+rVV10": -1.49, "RPBE": -0.77, "rev-vdW-DF2": -1.24}, {"member": "bare Cu(100), at 7.9 per nm²", "note": "The added atoms lie on the surface, and break none of its back bonds.", "r²SCAN+rVV10": -2.42, "RPBE": -1.54, "rev-vdW-DF2": -2.04}, {"member": "bare Ir(100), at 6.8 per nm²", "note": "The added atoms lie on the surface, and break none of its back bonds.", "r²SCAN+rVV10": -2.31, "RPBE": -1.54, "rev-vdW-DF2": -2.04}, {"member": "bare Pd(100), at 6.6 per nm²", "note": "The added atoms lie on the surface, and break none of its back bonds. Its own record lists a doubt.", "r²SCAN+rVV10": -2.11, "RPBE": -1.19, "rev-vdW-DF2": -1.75}, {"member": "bare Rh(100), at 7.0 per nm²", "note": "The added atoms lie on the surface, and break none of its back bonds. Its own record lists a doubt.", "r²SCAN+rVV10": -2.47, "RPBE": -1.55, "rev-vdW-DF2": -2.12}], "agreement": {"margin": 0.03, "all methods": {"on_each_member's_sign": {"agree": 7, "disagree": 0}, "on_each_pair's_order": {"agree": 15, "disagree": 1, "too_close_to_tell": 5}}, "RPBE against r²SCAN+rVV10": {"on_each_member's_sign": {"agree": 7, "disagree": 0}, "on_each_pair's_order": {"agree": 15, "disagree": 1, "too_close_to_tell": 5}, "mean_difference": 0.773, "mean_absolute_difference_as_percent_of_the_mean_size": 35.3, "mean_absolute_difference_in_changes_between_members_as_percent_of_their_mean_size": 53.3}, "rev-vdW-DF2 against r²SCAN+rVV10": {"on_each_member's_sign": {"agree": 7, "disagree": 0}, "on_each_pair's_order": {"agree": 17, "disagree": 1, "too_close_to_tell": 3}, "mean_difference": 0.301, "mean_absolute_difference_as_percent_of_the_mean_size": 13.8, "mean_absolute_difference_in_changes_between_members_as_percent_of_their_mean_size": 25.8}}}, {"quantity": "the change of the work function, in eV", "methods_and_checks": [{"for": ["bare Ag(100), at 6.0 per nm²", "bare Au(100), at 5.9 per nm²", "bare Cu(100), at 7.9 per nm²", "bare Ir(100), at 6.8 per nm²", "bare Pd(100), at 6.6 per nm²", "bare Rh(100), at 7.0 per nm²"], "about": "r²SCAN+rVV10, on the lowest structures that a search on learned potentials and DFT's relaxations found. A mean or a change counts from the starting surface. RPBE and rev-vdW-DF2 are single points on the r²SCAN+rVV10 structures and lattice, and of those only rev-vdW-DF2 has dispersion. The cell keeps the untreated lattice, so a modified layer can be strained. Energies have no zero-point, thermal or spin–orbit terms, and none is a barrier. Against measurements, r²SCAN+rVV10 overbound atoms on metals by a mean 12% of their bonds (28% for halogens), where RPBE erred by 5%, and its shifts of levels were off by 38%. Both missed our marks."}, {"for": ["bare Al(100), at 6.3 per nm²"], "about": "r²SCAN+rVV10, on the lowest structures that a search on learned potentials and DFT's relaxations found. A mean or a change counts from the starting surface. RPBE and rev-vdW-DF2 are single points on the r²SCAN+rVV10 structures and lattice, and of those only rev-vdW-DF2 has dispersion. The cell keeps the untreated lattice, so a modified layer can be strained. Energies have no zero-point, thermal or spin–orbit terms, and none is a barrier. Against measurements, r²SCAN+rVV10 overbound atoms on metals by a mean 12% of their bonds (28% for halogens), where RPBE erred by 5%, and its shifts of levels were off by 38%. Both missed our marks. A rebuilt layer's shift of levels depends on the structure that its search ended in, which all the methods share. In 76 such layers a second search moved it by a mean 22% (0.24 eV) in r²SCAN+rVV10, and by up to 2 eV, with a change of sign. It moved 78 plain overlayers' shifts by a mean 4%, and seven of those by 0.05 to 0.5 eV."}], "members": [{"member": "bare Ag(100), at 6.0 per nm²", "r²SCAN+rVV10": 1.71, "RPBE": 1.68, "rev-vdW-DF2": 1.52}, {"member": "bare Al(100), at 6.3 per nm²", "r²SCAN+rVV10": 1.02, "RPBE": 1.05, "rev-vdW-DF2": 1.05}, {"member": "bare Au(100), at 5.9 per nm²", "r²SCAN+rVV10": 1.19, "RPBE": 1.17, "rev-vdW-DF2": 1.0}, {"member": "bare Cu(100), at 7.9 per nm²", "r²SCAN+rVV10": 0.76, "RPBE": 0.76, "rev-vdW-DF2": 0.69}, {"member": "bare Ir(100), at 6.8 per nm²", "r²SCAN+rVV10": -0.26, "RPBE": -0.21, "rev-vdW-DF2": -0.32}, {"member": "bare Pd(100), at 6.6 per nm²", "note": "Its own record lists a doubt.", "r²SCAN+rVV10": 0.55, "RPBE": 0.51, "rev-vdW-DF2": 0.33}, {"member": "bare Rh(100), at 7.0 per nm²", "note": "Its own record lists a doubt.", "r²SCAN+rVV10": -0.38, "RPBE": -0.34, "rev-vdW-DF2": -0.48}], "agreement": {"margin": 0.03, "all methods": {"on_each_member's_sign": {"agree": 7, "disagree": 0}, "on_each_pair's_order": {"agree": 20, "disagree": 1}}, "RPBE against r²SCAN+rVV10": {"on_each_member's_sign": {"agree": 7, "disagree": 0}, "on_each_pair's_order": {"agree": 21, "disagree": 0}, "mean_difference": 0.00429, "mean_absolute_difference_as_percent_of_the_mean_size": 3.6, "mean_absolute_difference_in_changes_between_members_as_percent_of_their_mean_size": 4.8}, "rev-vdW-DF2 against r²SCAN+rVV10": {"on_each_member's_sign": {"agree": 7, "disagree": 0}, "on_each_pair's_order": {"agree": 20, "disagree": 1}, "mean_difference": -0.114, "mean_absolute_difference_as_percent_of_the_mean_size": 14.7, "mean_absolute_difference_in_changes_between_members_as_percent_of_their_mean_size": 11.7}}}]}